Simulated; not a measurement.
{"formula": "HfCoRhCu", "space_group": "Pmmm", "property": "Bader charges", "method": {"name": "r²SCAN, with Bader's analysis of the density", "program": "our DFT code", "known_error": "In our tests on over 100 crystals, our DFT code's and VASP's mean charges of an element differed by 0.01 e in the median, and by about 0.3 e at most, in perchlorates, where our DFT code's match a calculation with all the electrons."}, "notes": ["A Bader charge is not an oxidation state: in a salt it's usually smaller, and in an alloy it also counts how the atoms share the space.", "Our own script averages the atoms' charges, and gives any maximum of the density on a bond between two like atoms of a non-metal or metalloid to those atoms.", "Electrons between the atoms, as in an electride, count as an atom's unless the density has a maximum there.", "The values leave out spin–orbit coupling.", "The remaining notes are on the crystal's structure and ground state.", "r²SCAN puts the magnetic metals Cr, Fe and Co too low in energy beside many of their compounds, so one that has been made can seem unstable, most of all where that element is among its competing phases.", "r²SCAN can give a metal moments that are too large, or that the real one lacks, and can choose the wrong order."], "structure": {"cell": {"a": 3.635, "b": 3.903, "c": 3.904}, "sites": [["Hf", "1a", 0, 0, 0], ["Co", "1f", 0.5, 0.5, 0], ["Rh", "1d", 0.5, 0, 0.5], ["Cu", "1g", 0, 0.5, 0.5]], "relaxed_in": "r²SCAN", "starting_structure": "a calculated one from the Alexandria database"}, "values": {"mean_charges_e": {"Hf": 1.63, "Co": -0.33, "Rh": -0.97, "Cu": -0.32}, "mean_basin_volumes_Å3": {"Hf": 12.2, "Co": 13.1, "Rh": 17.4, "Cu": 12.8}}, "ground_state": {"method": "r²SCAN", "program": "our DFT code", "energy_above_hull_meV_per_atom": 86, "magnetic_order": "ferromagnetic"}, "run_times": {"this_property": ["Our DFT code, r²SCAN single point with Bader charges (4 atoms, 3,744 k-points, spin-polarised): 62 s on 16 vCPUs (AMD EPYC)."]}}